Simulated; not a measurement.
{"formula": "MgGa2SiAs4", "space_group": "I-42m", "property": "electric field gradients and quadrupole couplings", "method": {"name": "r²SCAN", "program": "dft", "known_error": "In our tests on 74 crystals, 83 quadrupole couplings of various elements lay typically 10% from the measured ones, and within 25% four times in five, though small ones can be far off."}, "notes": ["The gradients are for atoms at rest. Vzz is the tensor's principal value of largest size. A coupling is the size of eQVzz/h, for the isotope's tabulated quadrupole moment Q (Stone, IAEA, INDC(NDS)-0833, 2021).", "The remaining notes are on the crystal's structure and ground state.", "The gap in r²SCAN is typically 20 to 30% too narrow, by our tests."], "structure": {"cell": {"a": 5.769, "c": 11.111}, "sites": [["Mg", "2a", 0, 0, 0], ["Ga", "4d", 0, 0.5, 0.25], ["Si", "2b", 0, 0, 0.5], ["As", "8i", 0.234, 0.234, 0.3751]], "relaxed_in": "r²SCAN", "starting_structure": "a calculated one from the Alexandria database"}, "values": {"sites": {"Mg": {"Vzz_1e21_V_per_m2": 0.71, "asymmetry": 0.0, "isotope": "25Mg", "quadrupole_coupling_size_MHz": 3.43, "highest_NQR_line_MHz": 1.03}, "Ga": {"Vzz_1e21_V_per_m2": 0.95, "asymmetry": 0.0, "isotope": "69Ga", "quadrupole_coupling_size_MHz": 3.94, "highest_NQR_line_MHz": 1.97}, "Si": {"Vzz_1e21_V_per_m2": -0.185, "asymmetry": 0.0}, "As": {"Vzz_1e21_V_per_m2": -15.9, "asymmetry": 0.44, "Vzz_axis": "towards a neighbouring Mg", "isotope": "75As", "quadrupole_coupling_size_MHz": 120, "highest_NQR_line_MHz": 61.8}}}, "ground_state": {"method": "r²SCAN", "program": "dft", "energy_above_hull_meV_per_atom": 14, "magnetic_order": "none"}, "notes_on_the_results": {"notes": ["By Löwdin's projections, As's p orbital along the axis of Vzz holds 1.55 electrons, and the two across it 1.17 each on average. These counts move charge from anions to cations, so they compare only between sites with like neighbours, and to about 0.03 electron. They can explain a change of tens of percent in a gradient, but no smaller one."]}, "run_times": {"this_property": ["r²SCAN single point with electric field gradients (8 atoms, 200 k-points): 7 s on 4 vCPUs (AMD EPYC).", "r²SCAN single point (8 atoms, 200 k-points): 10 s on 4 vCPUs (AMD EPYC).", "Together these used 68 vCPU-seconds."]}}